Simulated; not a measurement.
{"formula": "Rb6OSI2", "space_group": "Fm-3m", "property": "Bader charges", "method": {"name": "r²SCAN+rVV10, with Bader's analysis of the density", "program": "our DFT code", "known_error": "In our tests on over 100 crystals, our DFT code's and VASP's mean charges of an element differed by 0.01 e in the median, and by about 0.3 e at most, in perchlorates, where our DFT code's match a calculation with all the electrons."}, "notes": ["A Bader charge is not an oxidation state: in a salt it's usually smaller, and in an alloy it also counts how the atoms share the space.", "Our own script averages the atoms' charges, and gives any maximum of the density on a bond between two like atoms of a non-metal or metalloid to those atoms.", "The values leave out spin–orbit coupling.", "The remaining notes are on the crystal's structure and ground state.", "The gap in r²SCAN+rVV10 is typically 20 to 30% too narrow, by our tests."], "structure": {"cell": {"a": 11.697}, "sites": [["Rb", "24e", 0.2329, 0, 0], ["O", "4a", 0, 0, 0], ["S", "4b", 0.5, 0.5, 0.5], ["I", "8c", 0.25, 0.25, 0.25]], "relaxed_in": "r²SCAN+rVV10", "starting_structure": "a calculated one from the Alexandria database"}, "values": {"mean_charges_e": {"Rb": 0.79, "O": -1.52, "S": -1.53, "I": -0.85}, "mean_basin_volumes_Å3": {"Rb": 31.8, "O": 20.9, "S": 43.9, "I": 70.0}}, "ground_state": {"method": "r²SCAN+rVV10", "program": "our DFT code", "energy_above_hull_meV_per_atom": 61, "magnetic_order": "none"}, "run_times": {"this_property": ["Our DFT code, r²SCAN+rVV10 single point with Bader charges (10 atoms, 5×5×5 k-mesh): 19 s on 4 vCPUs (Intel Xeon)."]}}